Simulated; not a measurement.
{"formula": "WB", "space_group": "I4_1/amd", "property": "Seebeck coefficient against doping and temperature", "of": {"carriers": "holes"}, "method": {"name": "Boltzmann equation at a constant relaxation time, on r²SCAN's bands with spin–orbit coupling", "program": "The DFT code and BoltzTraP2 26.3.1", "known_error": "In our tests on six undoped semimetals at 300 K, it had the wrong sign in four, and missed the measured coefficients by 9 to 177 μV/K. In later tests with the DFT code on ScAs and WSi₂, whose bands overlap by over 1 eV, it had the right signs, and missed their small coefficients by up to 7 μV/K. Our only test on a doped crystal whose bands overlap by over 0.1 eV in r²SCAN was Cu₃SbSe₄, which is really a semiconductor, and there it missed measured coefficients by up to 340 μV/K."}, "notes": ["Each mass is that of one parabolic band with as many holes and the same conductivity or Seebeck coefficient. Those are of the holes alone, and count the undoped crystal's own among them. The Seebeck mass is null where no such band was found.", "The values without an axis are for grains of all orientations side by side.", "While one sign of carrier conducts, the coefficient depends on how the relaxation time changes with energy, and not on its length. The second set of values has scattering in proportion to the density of states, which in doped crystals missed measurements by more, nearly always falling short, and sometimes had the wrong sign. Among undoped semimetals it had the measured sign in CoSi, NbP, NbAs, TaAs and ScAs, but on r²SCAN's bands not in Fe₂VAl.", "Doping only moves the Fermi level in the static crystal's bands, which is crude at 10²¹ per cm³. Phonon drag and polarons are left out, and whether the crystal can be so doped or so heated isn't calculated."], "caution": "Some of these results are doubtful; see the notes after them.", "values": {"seebeck_coefficient_microvolt_per_K": null}, "structure": {"origin_choice": 2, "cell": {"a": 3.129, "c": 16.891}, "sites": [["W", "8e", 0, 0.25, 0.0719], ["B", "8e", 0, 0.25, 0.2188]], "relaxed_in": "r²SCAN", "starting_structure": "a measured one from the Crystallography Open Database"}, "ground_state": {"method": "r²SCAN", "program": "dft", "energy_above_hull_meV_per_atom": 0, "magnetic_order": "none"}, "notes_on_the_results": {"notes": ["The interpolation misses further points by about 12 meV, which is more than our check allows. So the figures are only a guide, and aren't counted as this crystal's values.", "The undoped crystal's own electrons and holes change the coefficient by 10 μV/K or more up to 10²¹ per cm³ at 300 K, up to 10²¹ at 600 K and up to 10²¹ at 900 K, and the second set's often at heavier doping and lower temperature too. Those values, of which some even have their sign reversed, hang on the overlap, and on giving electrons and holes the same relaxation time. r²SCAN can close a real gap.", "The bands have an overlap of 3.45 eV, against an overlap of 3.51 eV without spin–orbit coupling. A narrow gap or an overlap can change much with the method, and these results with it.", "Within 0.3 eV of their top, the valence bands have maxima at a point near k = (0.48, 0.48, 0.08) (4 valleys). Here k is in the reciprocal axes of the conventional cell. Valleys with a barrier of under 15 meV between them count as one.", "BoltzTraP2 interpolated the bands from 829 k-points that symmetry leaves distinct, and misses further points in and around the overlap by about 12 meV.", "If the real crystal has a gap, even HSE06 may leave it too narrow or closed, since the structure was relaxed without one, which can move the bonds that set it.", "The undoped values hang on the overlap, and the coefficient above all on the assumption that electrons and holes have the same relaxation time.", "No doping that was calculated gives the coefficient the carriers' own sign, so they have no power factor."]}, "run_times": {"this_property": ["r²SCAN+SOC single point with band energies, 4 runs (8 atoms, 675 k-points): from 11 s (bands at 65 k-points) to 19 s (bands at 255 k-points) on 16 vCPUs (AMD EPYC), summing to 66 s.", "BoltzTraP2, band interpolation and Boltzmann transport (8 atoms, 13 bands, 829 irreducible k-points): 48 s on 4 vCPUs (Intel Xeon).", "BoltzTraP2, band interpolation and search for valleys (8 atoms, 13 bands, 829 irreducible k-points): 37 s on 4 vCPUs (Intel Xeon).", "Together these used 23 vCPU-minutes."]}}